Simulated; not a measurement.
{"material": "amorphous SiO₂/largely crystalline HfO₂ with an oxide layer of 75% Ti and 25% Dy", "family": "dipole layers between amorphous silica and largely crystalline hafnia", "design": {"dopant": "Dy", "codopant": "Ti", "share": 75}, "added_cations_1e14_per_cm2": {"Dy": 1.81, "Ti": 5.44}, "method": "Learned potentials made this structure. NEP89 quenched the two films, and PET-MAD relaxed them, and then, with every mass set to 25 u, melted the middle of the stack at 5000 K, held it at 3200 K for 4.5 ps, cooled it to 1400 K in 9 ps and then to 100 K, and relaxed it. r²SCAN in our DFT code at 500 eV (PAW, Γ point, dipole correction) then relaxed it for up to 12 steps, towards 0.12 eV/Å. Atoms tagged 0 stayed where the potentials put them, and those tagged 2 moved as one body. The undoped stacks' and crystalline oxides' values were calculated beforehand in our DFT code, with the same PAW files. A threshold shift is the vacuum step of a blank, which is the same stack with a layer of HfO₂, less this stack's. The learned potential is poor for open 4f shells, so it melted Y in place of Dy, and only the DFT relaxation tells the two apart. There Dy is trivalent, with its 4f electrons held in the core, so their levels are left out of the gap.", "check_against_measurements": "This method missed its check: for six elements, differences between mean shifts were 0.32 V off, where 0.25 was allowed and predicting no change gives 0.44. That supports a large change's direction, and not its size. The other quantities are unchecked. Measured with Dy alone, in other stacks: about −0.25 V from a 1 nm cap, of which an unknown share reached the interface (Van Elshocht et al., Journal of Vacuum Science and Technology B 27, 209, 2009). Measured with Ti alone, in other stacks: about +0.25 V for 1 nm of its oxide (Maeng et al., Applied Physics Letters 96, 082905, 2010).", "limits": "There is no silicon channel, gate metal or fixed charge, and the layer was put at the interface by hand. The potentials have no explicit long-range electrostatics. PET-MAD's energies favour large dipoles more than r²SCAN's do, so it probably exaggerates differences between layers. The slab's free faces can set its gap. The melt's height is fixed by an assumed volume for each oxide, which the added thickness mostly repeats.", "note": "This is one small glass. Its step scatters from glass to glass by 0.6 to 1.2 V, depending on the layer, so only the mean of many is a prediction. A state's shares are as our DFT code divides it among the atoms, and another division would give other shares.", "caution": "Some of these results are doubtful; see the notes after them.", "zero_of_the_shifts": "The blank only adds HfO₂ to HfO₂, which should shift nothing, yet its vacuum step lies 0.26 ± 0.05 V from that of the stack with no layer, for an unknown cause. So the zero of these shifts is unsure by about that much, and those from the blank were mostly more negative than the measured ones. This layer's mean shift is negative from the blank and positive from the stack with no layer, so the calculation doesn't show which way it moves a threshold.", "threshold_shift_of_all_cells_V": {"mean": -0.011, "standard_error": 0.064, "cells": 127, "mean_from_the_stack_with_no_layer": 0.257}, "r2SCAN": {"vacuum_step_hafnia_less_silica_eV": -1.753, "slab_gap_eV": 3.099, "highest_filled_state_shares": {"O": 0.95, "Si": 0.02, "Hf": 0.01, "Ti": 0.01, "Dy": 0.0}, "lowest_empty_state_shares": {"O": 0.21, "Si": 0.0, "Hf": 0.07, "Ti": 0.73, "Dy": 0.0}, "threshold_shift_V": 0.051, "largest_force_left_eV_per_angstrom": 0.649, "dopants": {"Dy": {"effective_coordination_number": 4.81, "oxygen_bond_angstrom": 2.244, "share_of_its_oxygens_on_Si": 0.1, "share_of_its_oxygens_on_Hf": 0.7}, "Ti": {"effective_coordination_number": 4.14, "oxygen_bond_angstrom": 1.867, "share_of_its_oxygens_on_Si": 0.25, "share_of_its_oxygens_on_Hf": 0.67}}, "Si_O_Si_bridges": 43, "oxygens_on_one_Si": 10, "O_O_bonds": 0}, "structure_from_the_learned_potentials": {"cell_angstrom": [10.5, 10.5, 29.0], "elements": "O O O O O Si Si Si Si O Si Si O O O O O O O O Si Si O O Si Si O O O O Si O O Si Si O O Si O O Si Si Si Si O Si O O O O O O Si Si O O O Si O O O O O Si O O O O O Si O O Hf O Hf Hf Hf Hf O O O O O O O O O O O Hf O O O O O O O O O O O O O O Hf Hf Hf O O O O O Hf Hf Hf O O O O O Hf Hf Hf Hf Hf Hf O Hf O Hf Hf O O O O O Hf Hf O O Hf O O O O Ti Ti O O O O Ti O Ti O O O O O O Ti Dy O O Ti O Dy", "tags": "01101001111001001110010101100011110000111111101110000111000000000011100122111121112121122122212112121221121221212121121212212222112211112122211211111111111111111111111", "positions_angstrom": [[1.5, 6.109, 8.742], [9.837, 1.777, 12.306], [5.111, 7.475, 11.977], [9.453, 1.032, 5.415], [10.168, 7.487, 12.907], [4.208, 8.184, 6.42], [9.647, 2.476, 6.21], [9.132, 6.204, 13.093], [0.591, 8.268, 11.75], [3.768, 9.371, 10.66], [7.192, 4.338, 9.709], [3.072, 6.487, 8.609], [7.533, 4.379, 8.111], [9.751, 5.007, 12.212], [8.498, 3.562, 5.797], [2.8, 2.696, 7.734], [2.195, 1.526, 10.002], [0.812, 3.567, 10.762], [3.046, 4.738, 14.111], [9.347, 2.106, 7.773], [7.524, 4.675, 6.525], [9.875, 4.302, 10.759], [7.769, 8.031, 7.854], [3.492, 3.574, 11.112], [6.704, 9.218, 7.884], [0.078, 6.711, 9.063], [5.265, 3.985, 16.298], [3.265, 4.152, 5.65], [8.193, 6.123, 6.14], [9.105, 8.671, 5.614], [2.132, 2.673, 11.154], [2.187, 1.946, 12.596], [9.228, 0.545, 9.928], [5.05, 3.546, 11.593], [9.963, 10.041, 5.926], [0.976, 9.902, 5.407], [5.645, 8.907, 6.699], [2.952, 1.328, 8.599], [5.79, 0.528, 11.087], [0.76, 2.808, 14.839], [6.241, 6.267, 11.786], [3.659, 7.872, 11.237], [9.424, 0.395, 11.545], [4.473, 2.681, 16.837], [9.749, 5.453, 9.608], [2.338, 2.895, 6.178], [8.063, 10.484, 12.317], [3.596, 6.71, 10.115], [6.83, 5.848, 10.313], [3.351, 7.867, 7.773], [0.69, 3.065, 6.045], [9.98, 10.101, 7.549], [4.397, 5.188, 6.288], [4.989, 10.224, 9.997], [5.914, 9.104, 9.28], [4.309, 8.552, 16.196], [5.934, 4.643, 6.085], [2.359, 10.478, 6.022], [3.961, 5.355, 7.856], [3.424, 9.337, 5.6], [2.252, 0.192, 7.654], [2.692, 1.472, 5.428], [4.458, 0.77, 8.862], [8.807, 7.499, 6.747], [10.143, 7.243, 7.61], [4.354, 6.725, 5.673], [0.163, 7.797, 10.255], [8.448, 3.577, 10.459], [5.896, 3.483, 10.185], [9.003, 0.622, 8.33], [7.481, 0.161, 7.9], [2.185, 7.906, 12.014], [3.811, 5.09, 23.164], [4.961, 3.338, 23.589], [7.158, 8.371, 19.277], [7.73, 5.045, 19.483], [7.898, 6.215, 16.089], [10.04, 8.642, 15.502], [10.211, 3.348, 23.593], [1.416, 10.305, 20.04], [0.998, 4.675, 17.586], [9.218, 3.73, 19.668], [2.519, 3.346, 23.54], [6.048, 6.313, 15.089], [5.282, 5.09, 21.775], [0.116, 1.625, 18.681], [9.113, 2.324, 16.317], [5.281, 8.591, 21.772], [10.208, 10.347, 23.588], [5.743, 1.613, 19.228], [7.766, 10.346, 23.538], [7.808, 8.595, 21.581], [5.282, 1.593, 21.77], [0.395, 9.166, 17.27], [2.517, 10.343, 23.535], [9.083, 9.413, 19.159], [6.695, 7.344, 17.443], [2.561, 1.598, 21.58], [1.325, 7.734, 15.255], [2.559, 8.597, 21.576], [7.601, 6.587, 12.656], [4.958, 10.342, 23.585], [4.956, 6.84, 23.588], [2.15, 0.105, 14.915], [4.516, 7.081, 17.66], [1.147, 10.348, 22.062], [2.259, 1.554, 19.307], [7.81, 5.094, 21.583], [10.207, 6.844, 23.589], [6.411, 6.633, 20.006], [7.765, 6.848, 23.538], [8.226, 7.937, 15.035], [6.4, 3.342, 22.063], [9.016, 0.854, 19.693], [1.15, 3.348, 22.064], [7.465, 10.084, 16.516], [0.981, 6.77, 19.743], [7.811, 1.597, 21.582], [6.766, 10.419, 19.943], [7.768, 3.346, 23.54], [3.199, 9.245, 19.553], [3.809, 8.591, 23.161], [9.06, 8.595, 23.166], [9.906, 3.39, 17.855], [6.396, 6.842, 22.064], [9.063, 5.094, 23.167], [2.515, 6.847, 23.531], [3.814, 1.592, 23.164], [8.765, 6.923, 19.329], [9.548, 1.764, 14.291], [6.398, 10.343, 22.063], [0.031, 8.597, 21.776], [6.359, 3.413, 19.905], [3.437, 2.321, 15.704], [2.688, 0.107, 17.856], [1.607, 3.433, 19.91], [9.063, 1.597, 23.167], [2.411, 9.264, 16.383], [0.033, 1.601, 21.777], [2.56, 5.092, 21.578], [1.145, 6.846, 22.06], [5.532, 10.195, 13.761], [4.106, 0.528, 19.826], [0.031, 5.096, 21.774], [3.611, 5.615, 18.868], [7.464, 1.306, 16.389], [10.232, 7.842, 18.589], [5.464, 2.481, 12.718], [3.49, 5.988, 16.204], [7.818, 1.66, 18.416], [8.211, 4.724, 17.486], [6.41, 0.83, 12.781], [3.888, 2.663, 18.368], [4.552, 5.124, 14.991], [9.297, 5.605, 14.62], [5.036, 8.568, 19.007], [2.685, 7.974, 18.094], [5.663, 1.563, 17.121], [7.479, 1.619, 14.532], [9.666, 7.052, 16.995], [1.98, 5.188, 19.288], [1.455, 5.49, 15.394], [0.148, 9.813, 11.819], [5.443, 4.969, 12.383], [2.242, 1.82, 14.409], [9.914, 10.454, 14.752], [6.202, 8.773, 15.143]]}, "structure_after_r2SCAN": {"cell_angstrom": [10.5, 10.5, 29.0], "elements": "O O O O O Si Si Si Si O Si Si O O O O O O O O Si Si O O Si Si O O O O Si O O Si Si O O Si O O Si Si Si Si O Si O O O O O O Si Si O O O Si O O O O O Si O O O O O Si O O Hf O Hf Hf Hf Hf O O O O O O O O O O O Hf O O O O O O O O O O O O O O Hf Hf Hf O O O O O Hf Hf Hf O O O O O Hf Hf Hf Hf Hf Hf O Hf O Hf Hf O O O O O Hf Hf O O Hf O O O O Ti Ti O O O O Ti O Ti O O O O O O Ti Dy O O Ti O Dy", "tags": "01101001111001001110010101100011110000111111101110000111000000000011100122111121112121122122212112121221121221212121121212212222112211112122211211111111111111111111111", "positions_angstrom": [[1.5, 6.109, 8.742], [10.076, 1.916, 12.182], [5.074, 7.575, 11.965], [9.453, 1.032, 5.415], [10.102, 7.396, 12.608], [4.208, 8.184, 6.42], [9.647, 2.476, 6.21], [9.02, 6.223, 12.969], [0.573, 8.337, 11.655], [3.809, 9.481, 10.706], [7.114, 4.41, 9.663], [3.072, 6.487, 8.609], [7.533, 4.379, 8.111], [9.626, 4.876, 12.305], [8.498, 3.562, 5.797], [2.8, 2.696, 7.734], [2.163, 1.561, 9.994], [0.727, 3.685, 10.589], [2.625, 5.347, 13.741], [9.347, 2.106, 7.773], [7.524, 4.675, 6.525], [9.796, 4.379, 10.763], [7.769, 8.031, 7.854], [3.361, 3.769, 10.803], [6.704, 9.218, 7.884], [0.112, 6.796, 9.069], [4.891, 4.914, 16.834], [3.265, 4.152, 5.65], [8.193, 6.123, 6.14], [9.105, 8.671, 5.614], [2.045, 2.829, 11.007], [2.191, 2.336, 12.538], [9.22, 0.565, 9.931], [4.874, 3.671, 11.369], [9.963, 10.041, 5.926], [0.976, 9.902, 5.407], [5.645, 8.907, 6.699], [2.952, 1.328, 8.599], [6.018, 0.55, 10.931], [0.552, 3.094, 14.709], [6.126, 6.326, 11.69], [3.625, 7.966, 11.221], [9.5, 0.552, 11.532], [4.187, 3.45, 16.841], [9.714, 5.678, 9.788], [2.338, 2.895, 6.178], [8.159, 10.944, 12.449], [3.582, 6.795, 10.109], [6.716, 5.923, 10.209], [3.351, 7.867, 7.773], [0.69, 3.065, 6.045], [9.98, 10.101, 7.549], [4.397, 5.188, 6.288], [5.047, 10.246, 9.978], [5.898, 9.069, 9.267], [3.908, 8.728, 15.958], [5.934, 4.643, 6.085], [2.359, 10.478, 6.022], [3.961, 5.355, 7.856], [3.424, 9.337, 5.6], [2.252, 0.192, 7.654], [2.692, 1.472, 5.428], [4.458, 0.77, 8.862], [8.807, 7.499, 6.747], [10.143, 7.243, 7.61], [4.354, 6.725, 5.673], [0.294, 8.015, 10.1], [8.364, 3.682, 10.442], [5.817, 3.526, 10.045], [9.003, 0.622, 8.33], [7.481, 0.161, 7.9], [2.158, 8.02, 11.992], [3.301, 5.289, 22.894], [4.451, 3.538, 23.319], [6.696, 8.579, 19.051], [7.258, 5.242, 19.213], [7.461, 6.457, 15.857], [9.575, 8.953, 15.469], [9.7, 3.548, 23.323], [0.947, 10.502, 19.787], [0.555, 4.981, 17.339], [8.695, 3.833, 19.426], [2.009, 3.546, 23.27], [5.597, 6.495, 14.851], [4.771, 5.29, 21.505], [-0.336, 1.829, 18.399], [8.779, 2.593, 16.081], [4.77, 8.791, 21.502], [9.697, 10.547, 23.318], [5.279, 1.804, 18.951], [7.255, 10.546, 23.268], [7.297, 8.795, 21.311], [4.772, 1.793, 21.5], [0.017, 9.389, 17.198], [2.006, 10.543, 23.265], [8.591, 9.669, 18.944], [6.314, 7.624, 17.17], [2.05, 1.798, 21.31], [0.836, 8.13, 15.022], [2.048, 8.797, 21.306], [7.493, 6.564, 12.552], [4.448, 10.542, 23.315], [4.445, 7.04, 23.317], [2.249, 0.697, 14.96], [4.132, 7.17, 17.436], [0.636, 10.548, 21.792], [1.782, 1.746, 19.071], [7.299, 5.294, 21.313], [9.696, 7.044, 23.319], [5.895, 6.798, 19.711], [7.254, 7.048, 23.268], [7.832, 8.16, 14.798], [5.889, 3.542, 21.793], [8.573, 1.151, 19.436], [0.639, 3.548, 21.794], [7.003, 10.44, 16.15], [0.527, 7.02, 19.527], [7.3, 1.797, 21.312], [6.265, 10.628, 19.675], [7.258, 3.545, 23.27], [2.755, 9.426, 19.276], [3.298, 8.791, 22.891], [8.549, 8.795, 22.896], [9.519, 3.66, 17.622], [5.885, 7.042, 21.794], [8.552, 5.294, 22.897], [2.004, 7.047, 23.261], [3.304, 1.792, 22.894], [8.286, 7.124, 19.184], [9.34, 1.973, 14.072], [5.887, 10.543, 21.793], [-0.48, 8.797, 21.506], [5.873, 3.582, 19.648], [3.426, 3.497, 15.38], [2.271, 0.295, 17.656], [1.065, 3.636, 19.639], [8.552, 1.797, 22.897], [2.057, 9.514, 16.147], [-0.478, 1.8, 21.506], [2.05, 5.292, 21.308], [0.634, 7.046, 21.79], [5.341, 10.46, 13.541], [3.646, 0.73, 19.573], [-0.48, 5.296, 21.504], [3.114, 5.84, 18.687], [7.067, 1.672, 16.112], [9.756, 8.124, 18.449], [5.152, 2.54, 12.458], [2.912, 6.294, 15.978], [7.356, 1.838, 18.132], [7.871, 4.981, 17.251], [6.301, 1.08, 12.644], [3.358, 2.926, 18.157], [4.001, 5.393, 14.834], [9.11, 5.853, 14.562], [4.597, 8.741, 18.744], [2.306, 8.172, 17.805], [5.289, 2.204, 16.816], [7.234, 2.054, 14.263], [9.142, 7.376, 16.865], [1.486, 5.414, 19.062], [0.963, 5.855, 15.107], [0.067, 9.846, 11.878], [5.286, 5.035, 12.203], [2.163, 2.352, 14.334], [9.815, 10.771, 14.758], [5.785, 8.957, 14.918]]}, "notes_on_the_results": {"known_limit": "Where our DFT code holds a lanthanide's 4f shell in the core, it uses pslibrary's PAW files with an added f projector. That projector was set by agreement with VASP, so a repeat in VASP isn't wholly independent. "}, "run_times": ["melt and quench of 2 cells with the learned potential PET-MAD, 64 runs (167 atoms): 2,048 to 5,146 s each on 4 vCPUs (AMD EPYC, Intel Xeon).", "r²SCAN relaxation in our DFT code, 127 runs (167 atoms): 100 to 1,174 s each on 16 vCPUs (AMD EPYC, Intel Xeon).", "HSE06 single point in our DFT code, 4 runs (167 atoms): 507 to 1,115 s each on 16 vCPUs (AMD EPYC, Intel Xeon)."]}